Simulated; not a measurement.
{"formula": "Tl2HfSe3", "space_group": "P2_1/m", "property": "Bader charges", "method": {"name": "r²SCAN+rVV10, with Bader's analysis of the density", "program": "our DFT code", "known_error": "In our tests on over 100 crystals, our DFT code's and VASP's mean charges of an element differed by 0.01 e in the median, and by about 0.3 e at most, in perchlorates, where our DFT code's match a calculation with all the electrons."}, "notes": ["Sites are numbered by element in the order of the structure's list, and are given only where an element's atoms differ by 0.05 e or more.", "A Bader charge is not an oxidation state: in a salt it's usually smaller, and in an alloy it also counts how the atoms share the space.", "Our own script averages the atoms' charges, and gives any maximum of the density on a bond between two like atoms of a non-metal or metalloid to those atoms.", "The values leave out spin–orbit coupling.", "The remaining notes are on the crystal's structure and ground state.", "Without spin–orbit coupling, a narrow gap in r²SCAN+rVV10 of a compound of Sb, Te, Hg or Tl can be too wide as well as too narrow.", "With spin–orbit coupling a gap in r²SCAN+rVV10 is usually too narrow, so it needn't be nearer the real one than the gap without."], "structure": {"cell": {"a": 8.146, "b": 3.882, "c": 10.623, "beta": 97.39}, "sites": [["Tl", "2e", 0.0639, 0.25, 0.1587], ["Tl", "2e", 0.7504, 0.25, 0.5038], ["Hf", "2e", 0.4101, 0.25, 0.8345], ["Se", "2e", 0.1307, 0.25, 0.69], ["Se", "2e", 0.4526, 0.25, 0.2891], ["Se", "2e", 0.6913, 0.25, 0.0139]], "relaxed_in": "r²SCAN+rVV10", "starting_structure": "a measured one from the Crystallography Open Database"}, "values": {"mean_charges_e": {"Tl": 0.55, "Hf": 2.08, "Se": -1.06}, "charges_of_unlike_sites_e": {"Se1": -0.98, "Se2": -1.07, "Se3": -1.14}, "mean_basin_volumes_Å3": {"Tl": 30.1, "Hf": 13.6, "Se": 30.9}}, "ground_state": {"method": "r²SCAN+rVV10", "program": "our DFT code", "energy_above_hull_meV_per_atom": 0, "magnetic_order": "none"}, "run_times": {"this_property": ["Our DFT code, r²SCAN+rVV10 single point with Bader charges (12 atoms, 120 k-points): 16 s on 16 vCPUs (AMD EPYC)."]}}